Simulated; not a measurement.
{"formula": "Sr3Ge4", "space_group": "Immm", "property": "Bader charges", "method": {"name": "r²SCAN, with Bader's analysis of the density", "program": "our DFT code", "known_error": "In our tests on over 100 crystals, our DFT code's and VASP's mean charges of an element differed by 0.01 e in the median, and by about 0.3 e at most, in perchlorates, where our DFT code's match a calculation with all the electrons."}, "notes": ["Sites are numbered by element in the order of the structure's list, and are given only where an element's atoms differ by 0.05 e or more.", "A Bader charge is not an oxidation state: in a salt it's usually smaller, and in an alloy it also counts how the atoms share the space.", "Our own script averages the atoms' charges, and gives any maximum of the density on a bond between two like atoms of a non-metal or metalloid to those atoms.", "Electrons between the atoms, as in an electride, count as an atom's unless the density has a maximum there."], "caution": "The crystal's structure or ground state is in some doubt; see the notes after the results.", "structure": {"cell": {"a": 4.183, "b": 4.786, "c": 19.11}, "sites": [["Sr", "2a", 0, 0, 0], ["Sr", "4j", 0.5, 0, 0.182], ["Ge", "4i", 0, 0, 0.4318], ["Ge", "4j", 0.5, 0, 0.3539]], "relaxed_in": "r²SCAN", "starting_structure": "a calculated one from the Alexandria database"}, "values": {"mean_charges_e": {"Sr": 1.32, "Ge": -0.99}, "charges_of_unlike_sites_e": {"Sr1": 1.38, "Sr2": 1.3, "Ge1": -0.83, "Ge2": -1.16}, "mean_basin_volumes_Å3": {"Sr": 21.1, "Ge": 32.0}}, "ground_state": {"method": "r²SCAN", "program": "our DFT code", "energy_above_hull_meV_per_atom": 43, "magnetic_order": "none"}, "notes_on_the_results": {"notes": ["The remaining notes are on the crystal's structure and ground state.", "Another structure of this formula, one built by analogy with a form of Ca₃Ge₄, in space group P6_3/m, lies 39 meV per atom below the crystal."]}, "run_times": {"this_property": ["Our DFT code, r²SCAN single point with Bader charges (7 atoms, 512 k-points): 45 s on 4 vCPUs (Intel Xeon)."]}}